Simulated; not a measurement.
{"formula": "K2LiInAs2", "space_group": "Cmce", "property": "orbital make-up of the electronic states", "method": {"name": "r²SCAN+rVV10, with Löwdin's projections of the states", "program": "our DFT code", "known_error": "In our tests on 61 crystals, our DFT code and VASP agreed within 0.05 eV on a centre and 1 point on a share nine times in ten, but another choice of orbitals often changes a share by 10 to 60% of itself, and typically moves a centre by 0.1 eV, or by 0.3 for an early metal's d and 0.7 for a metal's p."}, "notes": ["Our DFT code projects the states on free atoms' orbitals, made orthogonal by Löwdin's method, and our own script averages over energy, so counts and shares are approximate.", "A shell's centre is the mean energy of the middle 80% of its filled states, over all its element's atoms, and its marks are the means around their 10% and 90% points. Its count includes its share of the bonds, so a formally empty shell has one too.", "Energies are from the valence-band top, and states are counted down to −17 eV. A shell may have gaps between its marks, so its centre is a mean and needn't be a level. Weight in a distant band can pull a mark far out, and the centre too.", "The shares of the highest filled and the lowest empty state are means over any states that are degenerate with them. Those within 0.3 eV can differ, since a flatter band nearby can outweigh that state.", "These states are calculated without spin–orbit coupling, which would split In 5p.", "The remaining notes are on the crystal's structure and ground state.", "The gap in r²SCAN+rVV10 is typically 20 to 30% too narrow, by our tests."], "caution": "Some of these results are doubtful; see the notes after them.", "values": {"filled_shells": {"K 3p": {"electrons_per_atom": 6.0, "centre_eV": -14.55, "lower_mark_eV": -14.7, "upper_mark_eV": -14.4}, "In 5s": {"electrons_per_atom": 1.1, "centre_eV": -5.75, "lower_mark_eV": -10.6, "upper_mark_eV": -4.1}, "In 5p": {"electrons_per_atom": 1.9, "centre_eV": null, "lower_mark_eV": null, "upper_mark_eV": -1.3}, "As 4s": {"electrons_per_atom": 1.6, "centre_eV": -9.8, "lower_mark_eV": -10.7, "upper_mark_eV": -6.4}, "As 4p": {"electrons_per_atom": 4.3, "centre_eV": -1.57, "lower_mark_eV": -4.0, "upper_mark_eV": -0.5}}, "shares_within_0.3_eV_of_the_valence_band_top_percent": {"As 4p": 94, "In 5p": 1, "the rest": 4}, "shares_within_0.3_eV_of_the_conduction_band_bottom_percent": {"As 4s": 25, "As 4p": 22, "In 5s": 9, "In 5p": 1, "the rest": 42}, "shares_of_the_highest_filled_state_percent": {"As 4p": 97, "the rest": 3}, "shares_of_the_lowest_empty_state_percent": {"As 4s": 29, "As 4p": 13, "In 5s": 9, "In 5p": 1, "the rest": 48}}, "structure": {"cell": {"a": 12.818, "b": 15.461, "c": 6.367}, "sites": [["K", "8e", 0.25, 0.1766, 0.25], ["K", "8f", 0, 0.1741, 0.7263], ["Li", "8d", 0.3805, 0, 0], ["In", "8d", 0.1319, 0, 0], ["As", "8e", 0.25, 0.3987, 0.25], ["As", "8f", 0, 0.0984, 0.2312]], "relaxed_in": "r²SCAN+rVV10", "starting_structure": "a measured one from the Crystallography Open Database"}, "ground_state": {"method": "r²SCAN+rVV10", "program": "our DFT code", "energy_above_hull_meV_per_atom": 0, "magnetic_order": "none"}, "notes_on_the_results": {"notes": ["Part of In 5p lies far down, among the s bands, which pull its lower mark down to −10.0 eV, and can pull its centre too, which comes out at −4.11 eV, so neither is given as a value.", "The highest energy at which K 3p holds most of the states is −14.35 eV, and the next band begins 3.35 eV above that.", "The rest of the states lies in shells that aren't named, such as most elements' outer s, or in no orbital, as between the atoms. At the conduction-band bottom it is so large that the named shells are a poor description. Most metals' empty p shells aren't projected on, so their neighbours' counts and shares take in part of that weight."]}, "run_times": {"this_property": ["Our DFT code, r²SCAN+rVV10 single point with density of states (24 atoms, 36 k-points, 324-point k-mesh for the density of states): 64 s on 16 vCPUs (AMD EPYC)."]}}